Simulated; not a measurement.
{"formula": "Cu10Hg3Zn2Sn5S20", "space_group": "C2", "property": "band gap under pressure", "method": {"name": "r²SCAN, from cells of slightly less and more volume with the shape and atoms relaxed, at 0 K", "program": "dft", "known_error": "In our tests of r²SCAN on nine mostly stiff crystals without moments, the gap's dE/d ln V was on average 1.0 eV from the measured one and its dE/dP 7 meV per GPa, though a soft crystal's error per GPa can be many times that."}, "notes": ["The slopes leave out spin–orbit coupling, which can change them.", "The remaining notes are on the crystal's structure and ground state.", "r²SCAN puts Cu's and Ag's filled d levels too high, so such a compound's gap is typically 0.6 to 1.1 eV too narrow, and can close."], "caution": "The crystal's structure or ground state is in some doubt; see the notes after the results.", "values": {"gap_slope_with_pressure_meV_per_GPa": 28.9, "gap_slope_with_log_volume_eV": -2.13, "least_direct_gap_slope_with_log_volume_eV": null, "hydrostatic_bulk_modulus_GPa": 73.5}, "structure": {"cell": {"a": 12.218, "b": 5.508, "c": 24.617, "beta": 90.49}, "sites": [["Cu", "4c", -0.0058, 0, 0.2557], ["Cu", "4c", 0.105, 0.5008, 0.6449], ["Cu", "4c", 0.0957, 0.5053, 0.1529], ["Cu", "4c", 0.1979, 0.0042, 0.0504], ["Cu", "4c", 0.202, -0.0039, 0.5485], ["Hg", "2a", 0, 0.5002, 0], ["Hg", "4c", 0.2081, 0.5016, 0.7958], ["Zn", "4c", 0.0949, -0.0017, 0.4031], ["Sn", "2b", 0, 0.4981, 0.5], ["Sn", "4c", 0.1031, 0.0024, 0.8974], ["Sn", "4c", 0.1915, 0.5002, 0.3067], ["S", "4c", 0.0408, 0.7631, 0.8196], ["S", "4c", 0.0352, 0.7576, 0.3295], ["S", "4c", 0.0581, 0.2393, 0.5754], ["S", "4c", 0.0584, 0.2447, 0.0822], ["S", "4c", 0.1274, 0.2681, 0.2284], ["S", "4c", 0.1469, 0.2398, 0.7151], ["S", "4c", 0.1564, 0.7521, 0.4755], ["S", "4c", 0.1652, 0.7648, 0.9755], ["S", "4c", 0.2351, 0.7461, 0.1217], ["S", "4c", 0.2512, 0.7362, 0.6183]], "relaxed_in": "r²SCAN", "starting_structure": "a calculated one from the Materials Project"}, "ground_state": {"method": "r²SCAN", "program": "dft", "energy_above_hull_meV_per_atom": 8, "band_gap_eV": 0.12, "band_gap_with_spin_orbit_eV": 0.09, "magnetic_order": "none"}, "notes_on_the_results": {"notes": ["With 1% less and more volume (steps of 0.01 in ln V), and the shape and atoms relaxed, the pressure changes by +0.75 and −0.72 GPa, which is a bulk modulus of 73.5 GPa. Each 1% of volume changes a by 0.34%, b by 0.33% and c by 0.33%, and the angles too.", "The r²SCAN gap changes by +21 meV when squeezed and by −21 meV when stretched, so dE/d ln V is −2.13 eV and dE/dP is 28.9 meV per GPa.", "The least direct gap is given no slope, since the cell folds the bands of a smaller one.", "The remaining notes are on the crystal's structure and ground state.", "The ground state's band edges weren't searched for again with spin–orbit coupling, so its gap with that may be too wide."]}, "run_times": {"this_property": ["r²SCAN relaxation in a fixed cell, 7 runs (40 atoms, 54 k-points): from 44 s (1 step) to 2.1 min (5 steps) on 16 vCPUs (AMD EPYC), summing to 10 min.", "r²SCAN single point with band energies, 3 runs (40 atoms): from 58 s (36 k-points, bands at 58 k-points) to 2.2 min (54 k-points, bands at 102 k-points) on 16 vCPUs (AMD EPYC), summing to 4.4 min.", "Together these used 3.8 vCPU-hours."]}}